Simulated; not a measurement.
{"formula": "K2PbCr2O8", "space_group": "R-3m", "property": "infrared spectrum", "method": {"name": "r²SCAN, from the harmonic vibrations at Γ and the Born charges", "program": "dft", "known_error": "In our tests of r²SCAN on 200 measured infrared and Raman lines of 41 crystals, half of the frequencies were within 1.6% and nine in ten within 7%, soft ones worst, but no intensity was compared with a measurement."}, "notes": ["By symmetry, the optical modes are 5A1g + 6Eg, seen in Raman spectra alone; 5A2u + 6Eu, seen in infrared spectra alone; and A1u + A2g, seen in neither.", "Only a few kinds of bond are examined in naming a mode's motion, so it may also stretch others.", "The lines are at their harmonic, transverse frequencies, and a negative one is imaginary. Stability away from Γ wasn't calculated. Intensities are areas, averaged over directions and for a mole of the formula as it's written. A relative one has the largest as 100, and is null where symmetry forbids the line. Brackets give the direction of the field that is absorbed. Only the main shares of the kinetic energy are given.", "The values leave out spin–orbit coupling.", "The remaining notes are on the crystal's structure and ground state.", "In a chromate or an alkali metal's vanadate, the gap in r²SCAN can be too wide, as four were by 15 to 23% in our tests.", "With spin–orbit coupling a gap in r²SCAN is usually too narrow, so it needn't be nearer the real one than the gap without."], "caution": "Some of these results are doubtful; see the notes after them.", "values": {"infrared_active_lines": 11, "strongest_line_cm-1": null, "as_calculated_for_the_unstable_structure": {"strongest_line_cm-1": 877, "its_intensity_km_per_mol": 4823, "total_intensity_km_per_mol": 6987, "highest_polar_longitudinal_frequency_cm-1": 994, "lines": [{"frequency_cm-1": -31, "symmetry": "Eu (⊥ c)", "relative_intensity": 0, "raman_active": false, "kinetic_energy": "O 55%, Pb 34%"}, {"frequency_cm-1": 82, "symmetry": "A2u (∥ c)", "relative_intensity": 2, "raman_active": false, "kinetic_energy": "Pb 58%, O 21%, Cr 18%"}, {"frequency_cm-1": 95, "symmetry": "Eu (⊥ c)", "relative_intensity": 1, "raman_active": false, "kinetic_energy": "K 40%, O 40%, Pb 20%"}, {"frequency_cm-1": 100, "symmetry": "Eg", "relative_intensity": null, "raman_active": true, "kinetic_energy": "O 66%, Cr 33%", "motion": "shifts CrO₄ groups"}, {"frequency_cm-1": 103, "symmetry": "A2g", "relative_intensity": null, "raman_active": false, "kinetic_energy": "O 100%", "motion": "turns CrO₄ groups"}, {"frequency_cm-1": 108, "symmetry": "A1u", "relative_intensity": null, "raman_active": false, "kinetic_energy": "O 100%", "motion": "turns CrO₄ groups"}, {"frequency_cm-1": 116, "symmetry": "Eu (⊥ c)", "relative_intensity": 17, "raman_active": false, "kinetic_energy": "K 41%, O 40%"}, {"frequency_cm-1": 121, "symmetry": "Eg", "relative_intensity": null, "raman_active": true, "kinetic_energy": "K 69%, O 28%"}, {"frequency_cm-1": 130, "symmetry": "A1g", "relative_intensity": null, "raman_active": true, "kinetic_energy": "K 43%, Cr 30%, O 26%", "motion": "shifts CrO₄ groups"}, {"frequency_cm-1": 133, "symmetry": "Eg", "relative_intensity": null, "raman_active": true, "kinetic_energy": "O 61%, K 30%"}, {"frequency_cm-1": 180, "symmetry": "A2u (∥ c)", "relative_intensity": 5, "raman_active": false, "kinetic_energy": "K 82%"}, {"frequency_cm-1": 181, "symmetry": "A1g", "relative_intensity": null, "raman_active": true, "kinetic_energy": "K 56%, O 22%, Cr 21%"}, {"frequency_cm-1": 355, "symmetry": "Eg", "relative_intensity": null, "raman_active": true, "kinetic_energy": "O 100%", "motion": "bends CrO₄ groups"}, {"frequency_cm-1": 356, "symmetry": "Eu (⊥ c)", "relative_intensity": 1, "raman_active": false, "kinetic_energy": "O 100%", "motion": "bends CrO₄ groups"}, {"frequency_cm-1": 387, "symmetry": "A2u (∥ c)", "relative_intensity": 2, "raman_active": false, "kinetic_energy": "O 76%, Cr 24%", "motion": "bends CrO₄ groups"}, {"frequency_cm-1": 388, "symmetry": "Eu (⊥ c)", "relative_intensity": 0, "raman_active": false, "kinetic_energy": "O 76%, Cr 24%", "motion": "bends CrO₄ groups"}, {"frequency_cm-1": 410, "symmetry": "Eg", "relative_intensity": null, "raman_active": true, "kinetic_energy": "O 80%, Cr 20%", "motion": "bends CrO₄ groups"}, {"frequency_cm-1": 419, "symmetry": "A1g", "relative_intensity": null, "raman_active": true, "kinetic_energy": "O 84%, Cr 15%", "motion": "bends CrO₄ groups"}, {"frequency_cm-1": 877, "symmetry": "Eu (⊥ c)", "relative_intensity": 100, "raman_active": false, "kinetic_energy": "O 64%, Cr 36%", "motion": "stretches Cr–O antisymmetrically"}, {"frequency_cm-1": 885, "symmetry": "Eg", "relative_intensity": null, "raman_active": true, "kinetic_energy": "O 65%, Cr 35%", "motion": "stretches Cr–O antisymmetrically"}, {"frequency_cm-1": 893, "symmetry": "A2u (∥ c)", "relative_intensity": 4, "raman_active": false, "kinetic_energy": "O 92%", "motion": "stretches Cr–O"}, {"frequency_cm-1": 907, "symmetry": "A1g", "relative_intensity": null, "raman_active": true, "kinetic_energy": "O 97%", "motion": "stretches Cr–O symmetrically"}, {"frequency_cm-1": 965, "symmetry": "A2u (∥ c)", "relative_intensity": 12, "raman_active": false, "kinetic_energy": "O 77%, Cr 23%", "motion": "stretches Cr–O antisymmetrically"}, {"frequency_cm-1": 967, "symmetry": "A1g", "relative_intensity": null, "raman_active": true, "kinetic_energy": "O 70%, Cr 30%", "motion": "stretches Cr–O antisymmetrically"}]}}, "structure": {"cell": {"a": 5.693, "c": 20.885}, "sites": [["K", "6c", 0, 0, 0.1983], ["Pb", "3a", 0, 0, 0], ["Cr", "6c", 0, 0, 0.4006], ["O", "6c", 0, 0, 0.3231], ["O", "18h", 0.1584, 0.8416, 0.5739]], "relaxed_in": "r²SCAN", "starting_structure": "a calculated one from the Materials Cloud three-dimensional crystals database, as copied in the data set Massive Atomic Diversity"}, "ground_state": {"method": "r²SCAN", "program": "dft", "energy_above_hull_meV_per_atom": 0, "magnetic_order": "none"}, "notes_on_the_results": {"notes": ["No line or strength counts as a value, since the structure is unstable.", "The Born charges, as means over directions and each element's atoms, are 1.39 for K, 3.25 for Pb, 3.06 for Cr and −1.52 for O. A line's dipole needn't follow from the mean Born charges, since their principal values run from 2.05 to 3.57 for Cr and from −3.48 to −0.50 for O.", "An imaginary frequency means that in r²SCAN the crystal would distort along that vibration. Moving the atoms along the vibration at 31i cm⁻¹ would lower the space group to Cm or C2, or further, depending on how its components are combined."]}, "run_times": {"this_property": ["r²SCAN DFPT Γ-point phonons, permittivity and Born charges with their ground state (13 atoms, 108 k-points, further k-points of its own for the field's response): 26 s on 16 vCPUs (AMD EPYC)."]}}